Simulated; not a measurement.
{"property": "how strain changes a hop's barrier", "host": "θ-Al2O3", "formula": "Al2O3", "defect": "an interstitial K", "symbol": "K_i", "method": "Plane-wave PAW DFT, in a supercell of 190 sites with one k-point away from Γ, Gaussian smearing of 0.01 eV and no symmetry, at 0 K and without vibrations, dispersion or spin–orbit coupling. The starts are the lowest form and the highest saddle of the lowest path for long-range travel that a search with elastic bands had found in r²SCAN, without strain and with an older build. r²SCAN relaxed the atoms to 0.005 eV/Å without strain, and to 0.01 at each strain of the series. The saddle, to twice those forces, came from a minimum-mode search that tested its curvature and order once but not its ends, and was mostly followed by relaxations across that mode and our own Newton steps along it. HSE06 and PBEsol each moved the atoms again, without strain. Each method has its own lattice and elastic constants, and its cutoff's middle is 570 eV in r²SCAN, 510 eV in HSE06 and 510 eV in PBEsol. Each relaxed cell was searched for lower electronic states. A strained one starts from the unstrained structure and magnetic order, so another form may come lower under strain. Dipoles come from the stress less the perfect supercell's, averaged over the defect's own symmetry. Charged formation energies have Kumagai and Oba's correction, with r²SCAN's static permittivity and its slope in the strain. Their dipoles take the band edge's own slope, in place of the program's estimated offset. A barrier is a plain difference of energies.", "known_error": "This kind missed its check against measurements. The main methods missed five measured migration volumes, all small, by 93% of their mean size on average. Only one was in a host with a gap, germanium, where r²SCAN has the right sign but over twice the size. No saddle's anisotropy was checked. A migration volume can depend on the supercell's size, mostly in oxides and Ge. In r²SCAN a larger supercell changed 13 of 77 migration volumes by over 10% and 0.5 Å³, with a median of 19% among those. Ten of them were among the 32 in oxides, and two among the five in Ge.", "definitions": "Strain and stress are positive in tension. The conventional cell's a lies along x and its b in the plane of x and y, and tensors are listed as xx, yy, zz, yz, xz and xy. The elastic dipole is minus the formation energy's slope in the strain, with the atoms' chemical potentials fixed. The relaxation volume is that energy's slope in the pressure, where 1 Å³ is 6.24 meV/GPa. It's the crystal's change of volume at a fixed number of sites. An atom's listed neighbours are only its nearest, and may leave out bonds that are over about a tenth longer. A charged defect's values depend on where its electrons go, and have the Fermi level tied to the valence band's top unless they name the conduction band. Where a strain splits either edge, dipoles and slopes take its mean. The barrier is the saddle's energy over the lowest form's, which needn't lie beside it, and leaves out the defect's formation. The migration dipole is the saddle's less the mean over the lowest form's orientations, and a positive migration volume means that pressure raises the barrier. Under biaxial strain the crystal is a film on the named plane with a free face, and under uniaxial stress a bar along the named direction with free sides, both by linear elasticity.", "notes": ["This charge needn't be the stable one at a given Fermi level.", "The series changes the barrier by more than the margin at which the search met another saddle on this path, another form and another path's top. No such rival was strained, so at the larger strains this needn't be the barrier to travel.", "Without strain, one such path runs only along one line, or any equivalent one, and the search found none as low that spreads further."], "host_crystal": {"space_group": "C2/m", "a_b_c_Å": {"r²SCAN": [11.809, 2.91, 5.621], "HSE06": [11.802, 2.908, 5.615], "PBEsol": [11.814, 2.919, 5.635]}, "β_in_r²SCAN_degrees": 104.1, "volume_per_atom_Å3": {"r²SCAN": 9.37, "HSE06": 9.35, "PBEsol": 9.42}, "bulk_modulus_GPa": {"r²SCAN": 203, "HSE06": 203, "PBEsol": 190}, "elastic_constants_in_r²SCAN_GPa": {"C11": 298, "C12": 123, "C13": 147, "C15": -30, "C22": 428, "C23": 71, "C25": 16, "C33": 444, "C35": 17, "C44": 83, "C46": 23, "C55": 113, "C66": 133}, "band_gap_eV": {"r²SCAN": 5.57, "HSE06": 6.6, "PBEsol": 4.55}, "gap_under_pressure_meV_per_GPa": {"r²SCAN": 44.9, "HSE06": 45.4, "PBEsol": 44.9}}, "lowest_form": {"charge": 1, "net_spin_μB": 0, "structure_in_r²SCAN": {"point_group_within_0.1_Å": "m", "in_words": "One K lies between the sites, with 1 O at 2.10 Å, 3 O at 2.33 to 2.37 Å, 2 Al at 2.70 to 2.75 Å, 2 O at 2.79 to 2.81 Å and 4 Al at 2.94 to 2.97 Å. One Al lies between the sites, with 3 O at 1.78 to 1.82 Å, 3 O at 2.04 to 2.06 Å and 1 Al at 2.40 Å. One O lies between the sites, with 3 Al at 1.79 to 1.89 Å and 1 K at 2.10 Å. A site of Al, which in the perfect crystal has 4 neighbours at a mean 1.76 Å, is empty, with 2 O at 1.75 to 1.76 Å and 1 O at 1.94 Å from its middle. A site of O, which in the perfect crystal has 3 neighbours at a mean 1.83 Å, is empty, with 2 Al at 2.08 Å from its middle. The host's other largest moves are Al by 0.39 Å, O by 0.36 Å, O by 0.35 Å and Al by 0.31 Å.", "nearest_atoms_Å": ["Al -0.66 0.00 -2.00", "O -0.60 0.00 1.49", "K 1.04 -0.01 0.16", "O -1.06 1.43 -1.01", "O -1.06 -1.43 -1.01", "Al -0.22 1.52 2.34", "Al -0.23 -1.53 2.33", "O 1.15 0.00 -2.16", "Al -2.48 0.00 1.59", "O -2.61 0.00 -2.60", "O -0.59 1.30 -3.60", "O -0.59 -1.31 -3.60", "O -2.04 -1.68 2.04", "O -2.04 1.67 2.05", "O 2.89 -1.45 -0.18", "O 2.88 1.44 -0.18", "Al -1.71 -0.01 -4.16", "Al 3.25 0.00 -1.39", "Al 3.17 1.47 1.58", "Al 3.18 -1.49 1.59"]}, "Bader_charges_and_volumes_in_r²SCAN": "K +0.74 e and 13.2 Å³; Al +2.59 e and 3.1 Å³; O -1.67 e and 11.4 Å³; the perfect host's Al +2.59 e and 3.3 Å³; the perfect host's O -1.73 e and 13.4 Å³", "elastic_dipole_eV": {"r²SCAN": [23.9, 13.1, 37.7, 0.0, -6.2, 0.0], "HSE06": [23.9, 12.8, 37.7, 0.0, -5.7, 0.0], "PBEsol": [21.3, 11.8, 34.9, 0.0, -5.9, 0.0]}, "relaxation_volume_Å3": {"r²SCAN": 19.0, "HSE06": 18.9, "PBEsol": 18.1}, "relaxation_volume_with_the_Fermi_level_at_the_conduction_band_Å3": {"r²SCAN": 26.1, "HSE06": 26.2, "PBEsol": 25.2}}, "saddle": {"charge": 1, "net_spin_μB": 0, "structure_in_r²SCAN": {"point_group_within_0.1_Å": "1", "in_words": "One K lies between the sites, with 4 O at 2.13 to 2.34 Å, 2 Al at 2.50 to 2.52 Å, 3 O at 2.53 to 2.69 Å, 3 Al at 2.67 to 2.72 Å and 1 Al at 2.92 Å. One O has 3 Al at 1.80 to 2.02 Å and 1 K at 2.13 Å, and lies 0.73 Å from a site of O, which in the perfect crystal has 3 neighbours at a mean 1.83 Å. The host's other largest moves are Al by 0.62 Å, O by 0.43 Å, Al by 0.33 Å and O by 0.30 Å.", "nearest_atoms_Å": ["O 1.05 0.14 -0.08", "K -1.05 -0.14 0.08", "Al 1.04 0.13 1.72", "Al 0.83 1.62 -1.28", "Al 0.85 -1.43 -1.34", "O -2.49 -1.45 1.13", "O -1.23 -1.39 -1.89", "O -2.25 1.60 1.07", "Al -3.09 -1.44 -0.54", "Al -2.60 1.69 -0.68", "O -1.16 1.56 -1.79", "O -3.46 0.20 -0.97", "O -0.54 0.09 2.71", "Al -2.54 0.12 2.34", "O -5.28 -1.38 -0.13"]}, "Bader_charges_and_volumes_in_r²SCAN": "K +0.68 e and 12.1 Å³; O -1.67 e and 11.9 Å³", "elastic_dipole_eV": {"r²SCAN": [31.7, 29.4, 15.9, 1.1, 0.4, 2.3], "HSE06": [31.3, 29.3, 15.3, 1.2, 0.8, 2.2], "PBEsol": [28.6, 28.1, 14.4, 1.0, 1.1, 1.8]}, "relaxation_volume_Å3": {"r²SCAN": 21.1, "HSE06": 20.9, "PBEsol": 21.1}, "relaxation_volume_with_the_Fermi_level_at_the_conduction_band_Å3": {"r²SCAN": 28.3, "HSE06": 28.2, "PBEsol": 28.3}}, "hop": {"largest_moves_between_its_ends": "Al by (-0.9, 0.1, 0.7) Å", "barrier_eV": {"r²SCAN": 0.74, "HSE06": 0.77, "PBEsol": 0.72}, "migration_dipole_eV": {"r²SCAN": [7.7, 16.3, -21.8, 1.1, 6.5, 2.3], "HSE06": [7.3, 16.4, -22.4, 1.2, 6.5, 2.2], "PBEsol": [7.3, 16.2, -20.4, 1.0, 7.0, 1.8]}, "migration_volume_Å3": {"r²SCAN": 2.1, "HSE06": 2.0, "PBEsol": 3.0}, "slopes_of_the_barrier": {"meV_per_%_of_biaxial_strain": {"(0 0 1)": {"r²SCAN": -362, "HSE06": -363, "PBEsol": -365}}, "meV_per_%_of_strain_under_uniaxial_stress": {"[1 0 0]": {"r²SCAN": -126, "HSE06": -123, "PBEsol": -128}}}, "classical_rates_with_an_assumed_prefactor_of_1e13_per_s": {"at_400_°C": {"log10_of_hops_per_s": {"r²SCAN": 7.4, "HSE06": 7.2, "PBEsol": 7.6}, "factor_at_1_GPa_of_pressure": {"r²SCAN": 0.8, "HSE06": 0.81, "PBEsol": 0.72}, "range_of_the_methods_in_decades": 0.4}}}, "agreement_of_the_methods": "Each of the defect's volumes and slopes has 3 methods. Of the 7 that aren't close to zero, they agree on every sign, and their range is a median 3% of the largest size.", "series_in_r²SCAN": {"hydrostatic_pressure": {"volume_change_%": [-1.5, 0.0, 1.5], "pressure_GPa": [3.14, 0.0, -2.97], "lowest_form": {"mean_distance_from_K_to_its_2_nearest_O_Å": [2.205, 2.217, 2.23]}, "saddle": {"mean_distance_from_K_to_its_4_nearest_O_Å": [2.245, 2.255, 2.265]}, "barrier_eV": [0.79, 0.744, 0.709]}, "biaxial_strain_on_(0 0 1)": {"strain_%": [-2.0, -1.0, 0.0, 1.0, 2.0], "stress_GPa": [-8.51, -4.3, 0.0, 4.27, 8.45], "volume_change_per_unit_strain": 1.5, "lowest_form": {"mean_distance_from_K_to_its_2_nearest_O_Å": [2.195, 2.205, 2.217, 2.231, 2.246]}, "saddle": {"mean_distance_from_K_to_its_4_nearest_O_Å": [2.234, 2.245, 2.255, 2.265, 2.278]}, "barrier_eV": [1.543, 1.124, 0.744, 0.399, 0.087]}, "uniaxial_stress_along_[1 0 0]": {"strain_%": [-1.0, 0.0, 1.0], "stress_GPa": [-2.09, 0.0, 2.14], "volume_change_per_unit_strain": 0.45, "lowest_form": {"mean_distance_from_K_to_its_2_nearest_O_Å": [2.214, 2.217, 2.221]}, "saddle": {"mean_distance_from_K_to_its_4_nearest_O_Å": [2.256, 2.255, 2.255]}, "barrier_eV": [0.872, 0.744, 0.621]}}, "run_times": ["r²SCAN relaxation and search for lower states of the perfect supercell, in the DFT code (190 atoms): 121 s on 8 vCPUs (AMD EPYC).", "r²SCAN relaxation and search for lower states, in the DFT code (191 atoms): 186 s on 8 vCPUs (AMD EPYC 9755).", "r²SCAN relaxations and searches for lower states under strain of the perfect supercell, in the DFT code, 3 runs (190 atoms): 175 to 450 s each on 8 vCPUs (AMD EPYC).", "r²SCAN relaxations and searches for lower states under strain, in the DFT code (191 atoms): 1,052 s on 8 vCPUs (AMD EPYC 9755).", "r²SCAN saddle search and search for lower states, in the DFT code (191 atoms): 692 s on 8 vCPUs (AMD EPYC 9755).", "r²SCAN saddle searches and searches for lower states under strain, in the DFT code (191 atoms): 1,106 s on 8 vCPUs (AMD EPYC 9755).", "HSE06 relaxation and search for lower states of the perfect supercell, in the DFT code (190 atoms): 25 s on one H200.", "HSE06 relaxation and search for lower states, in the DFT code (191 atoms): 25 s on one H100.", "HSE06 saddle search and search for lower states, in the DFT code (191 atoms): 30 s on one H100.", "PBEsol relaxation and search for lower states of the perfect supercell, in the DFT code (190 atoms): 55 s on 8 vCPUs (AMD EPYC).", "PBEsol relaxation and search for lower states, in the DFT code (191 atoms): 90 s on 8 vCPUs (AMD EPYC 9755).", "PBEsol saddle search and search for lower states, in the DFT code (191 atoms): 101 s on 8 vCPUs (AMD EPYC 9755)."]}